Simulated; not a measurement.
{"formula": "Pd8Pt2Al", "space_group": "C2/m", "property": "plasma frequency and Fermi velocity", "method": {"name": "r²SCAN", "program": "The DFT code and BoltzTraP2 26.3.1", "known_error": "In our tests on 28 metals, its plasma frequencies missed the measured ones by 13% in the median and were mostly too high, most of all in the magnets Fe and FeSn, at 1.7 and 2.6 times the measured."}, "notes": ["BoltzTraP2 interpolated the bands from 15425 irreducible k-points. The sums over the Fermi surface are at 300 K, without spin–orbit coupling. The plasma frequency is Drude's, unscreened. All electrons are taken to have one mean free path λ, which isn't calculated. Correlations that make electrons heavier are left out."], "structure": {"cell": {"a": 14.044, "b": 3.911, "c": 6.133, "beta": 104.99}, "sites": [["Pd", "4i", 0.089, 0, 0.4431], ["Pd", "4i", 0.1798, 0, 0.9081], ["Pd", "4i", 0.3665, 0, 0.8256], ["Pd", "4i", 0.4558, 0, 0.269], ["Pt", "4i", 0.2753, 0, 0.368], ["Al", "2a", 0, 0, 0]], "relaxed_in": "r²SCAN", "starting_structure": "a calculated one from the Alexandria database"}, "values": {"plasma_frequency_eV": 4.01, "rms_fermi_velocity_1e5_m_per_s": 2.72, "resistivity_times_mean_free_path_1e-16_ohm_m2": 10.3, "lowest_plasma_frequency_eV": 3.72, "highest_plasma_frequency_eV": 4.22, "resistivity_times_mean_free_path_along_best_axis_1e-16_ohm_m2": 9.21, "resistivity_times_mean_free_path_along_worst_axis_1e-16_ohm_m2": 12.0}, "ground_state": {"method": "r²SCAN", "program": "dft", "energy_above_hull_meV_per_atom": 8, "magnetic_order": "none"}, "notes_on_the_results": {"notes": ["The plasma frequency is 4.22 eV along b, 4.07 at 18° from the normal to the ab plane and 3.72 at 18° from a, with a root mean square of 4.01. On their own k-mesh, these sums have 1.24 states per eV and atom at the Fermi level.", "The resistivity times λ is 9.21 × 10⁻¹⁶ Ω m² along b, 10.2 at 20° from the normal to the ab plane and 12.0 at 20° from a, with a harmonic mean of 10.3."]}, "run_times": {"this_property": ["r²SCAN single point with band energies, 40 runs (11 atoms, 336 k-points): from 14 s (bands at 128 k-points) to 36 s (bands at 857 k-points) on 16 vCPUs, summing to 17 min.", "BoltzTraP2, band interpolation and Boltzmann transport, 4 runs (11 atoms, 9 bands): from 4 s (128 irreducible k-points) to 43 s (2,740 irreducible k-points) on 4 vCPUs (AMD EPYC), summing to 62 s.", "BoltzTraP2, band interpolation and Boltzmann transport, 2 runs (11 atoms, 9 bands): 2.2 min (7,352 irreducible k-points) and 12 min (15,425 irreducible k-points) on 32 vCPUs (AMD EPYC).", "Together these used 12 vCPU-hours."]}}